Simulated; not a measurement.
{"formula": "K3GdF6", "space_group": "P2_1/c", "property": "the optical frequencies, with the atoms that move in each", "method": {"name": "lattice dynamics at Γ, starting from the crystal as relaxed in r²SCANh", "program": "our DFT code", "as_run": ["Our DFT code calculated the vibrations at Γ from displacements in r²SCANh, for the relaxed crystal, in its magnetic order. The force constants come from a coarser k-mesh than usual, on which soft polar vibrations come out too soft."], "in_general": "The harmonic frequencies at the zone centre of the primitive cell are calculated in the ground state's own method and magnetic order, for a metal or an insulator. They leave out the longitudinal shift, anharmonicity and the rest of the zone, so they can't show that a crystal is stable. Against 15 or more crystals' measurements, r²SCAN's and HSE06's highest frequency was typically 2 or 3% off, more if soft. Our DFT code gives the force constants, or VASP the forces on displaced atoms, from which our own scripts take them. The scripts impose the crystal's symmetry and the acoustic sum rule, and find the modes."}, "notes": ["Our DFT code calculated the vibrations at Γ from displacements in r²SCANh, for the relaxed crystal, in its magnetic order. The force constants come from a coarser k-mesh than usual, on which soft polar vibrations come out too soft."], "caution": "Some of these results are doubtful; see the notes after them.", "structure": {"cell": {"a": 6.333, "b": 6.607, "c": 10.869, "beta": 124.02}, "sites": [["K", "2a", 0, 0, 0], ["K", "4e", 0.2207, 0.0558, 0.7418], ["Gd", "2d", 0.5, 0, 0.5], ["F", "4e", 0.165, 0.18, 0.4475], ["F", "4e", 0.246, 0.7302, 0.4199], ["F", "4e", 0.3985, 0.0678, 0.273]], "relaxed_in": "r²SCANh", "starting_structure": "a calculated one from the Materials Project"}, "values": {"lowest_optical_vibration_at_Γ_in_cm⁻¹": null, "highest_vibration_at_Γ_without_the_longitudinal_shift_in_cm⁻¹": null}, "notes_on_the_results": {"notes": ["This tool's values are printed only as calculated, and are too unsure to count as results. It has a soft vibration that may be polar, which may need a finer k-mesh than is used for a cell of this size.", "Optical vibrations at Γ in cm⁻¹, each with the element that has the largest share of its kinetic energy: 26 (49% F), 31 (57% F), 47 (63% F), 53 (79% F), 63 (59% Gd), 68 (44% Gd), 73 (81% F), 75 (72% K), 84 (64% F), 89 (56% K), 100 (63% F), 102 (59% F), 103 (67% K), 105 (86% K), 107 (50% K), 107 (67% K), 118 (60% K), 118 (57% F), 126 (60% K), 133 (72% F), 133 (60% K), 133 (38% K), 145 (41% K), 146 (60% K), 148 (67% K), 150 (57% K), 155 (49% K), 156 (50% F), 157 (54% K), 164 (43% K), 165 (55% F), 172 (73% K), 182 (75% F), 183 (71% F), 192 (86% F), 197 (55% F), 204 (99% F), 206 (52% F), 213 (68% F), 213 (100% F), 214 (49% F), 215 (86% F), 219 (91% F), 233 (73% F), 237 (99% F), 345 (86% F), 349 (84% F), 351 (84% F), 359 (100% F), 366 (83% F), 369 (100% F), 371 (100% F), 373 (84% F), 381 (82% F), 395 (99% F), 459 (100% F), 462 (100% F). In a polar crystal these are the transverse frequencies.", "Each element's frequency in cm⁻¹, if one of its atoms moved in every primitive cell, all in step, with the other atoms held, as a root mean square over sites and directions: K 137, Gd 172 and F 251. The root mean square of all the frequencies at Γ, with the three acoustic ones as zero, is 215 cm⁻¹."]}, "run_times": {"this_calculation": ["Our DFT code, r²SCANh finite-difference Γ-point phonons with their ground state (20 atoms, 12 k-points, spin-polarised): 40 min on 32 vCPUs (AMD EPYC)."]}}